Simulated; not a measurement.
{"formula": "Mg2HgTe3", "space_group": "Cc", "property": "point defect", "of": {"defect": "Te vacancy", "site": ["Te", "4a", 0.3739, 0.0854, 0.1207]}, "method": {"name": "HSE06 supercell at one k-point, with the atoms held where r²SCAN+rVV10 left them after a search in PBEsol, and corrected for its size", "program": "VASP 6.6.1, with our DFT code for the band gap and the permittivities, and pydefect 0.10.1 for the correction", "known_error": "Seven anion vacancies' levels were 0.5 eV from measured ones on average."}, "notes": ["Only the nearest neighbours are listed, so longer bonds may be left out.", "The remaining notes are on the crystal's structure and ground state.", "The gap in r²SCAN+rVV10 is typically 20 to 30% too narrow, by our tests.", "With spin–orbit coupling a gap in r²SCAN+rVV10 is usually too narrow, so it needn't be nearer the real one than the gap without."], "caution": "Some of these results are doubtful; see the notes after them.", "structure": {"cell": {"a": 7.917, "b": 13.709, "c": 7.936, "beta": 109.59}, "sites": [["Mg", "4a", 0, 0.0827, 0], ["Mg", "4a", 0.0044, 0.2496, 0.5006], ["Hg", "4a", 0.0025, 0.4159, 0.9991], ["Te", "4a", 0.3739, 0.0854, 0.1207], ["Te", "4a", 0.3771, 0.253, 0.6286], ["Te", "4a", 0.3832, 0.4161, 0.128]], "relaxed_in": "r²SCAN+rVV10", "starting_structure": "a calculated one from the Alexandria database"}, "values": {"host_band_gap_eV": 2.08, "stable_charges": [2, 0], "further_charges_may_be_stable": true, "transition_levels": [{"charges": "+2/0", "above_valence_band_eV": 1.05, "below_conduction_band_eV": 1.02}]}, "ground_state": {"method": "r²SCAN+rVV10", "program": "our DFT code", "energy_above_hull_meV_per_atom": 12, "magnetic_order": "none"}, "notes_on_the_results": {"notes": ["Charges from +2 to 0 were calculated, in a supercell of 48 atoms whose images lie 12.1 Å apart. There, at one mean-value k-point, away from Γ, VASP relaxed ten defect structures with PBEsol, and then, with r²SCAN+rVV10, the best at each charge that the defect held. A relaxation stops, often at its first step in the second functional, once it is predicted to gain under 4 meV more in the first or 8 meV in the second, and that gain is counted. One that runs out of steps may have up to 50 meV left. The size correction (after Kumagai and Oba) uses a static permittivity of 10.3 to 11.1 by axis. Of three sites it is on the one that is lowest at a charge of +2, by 0.33 and 0.33 eV in PBEsol. Its other charges were started only there, and on another site its levels may differ.", "VASP then ran HSE06 on four of the defect's structures and on the perfect cell, with the atoms held. Those are the states that were stable in r²SCAN or might become so, and the hybrid hasn't tested any other charge. The valence-band top is the perfect cell's highest level, moved by r²SCAN's step from its k-point to the true top, and the gap of 2.1 eV is HSE06's by our DFT code. These values leave out spin–orbit coupling, which narrows the ground state's gap by 0.24 eV.", "As the Fermi level rises through the gap, the defect's charge seems to go from +2 to 0. (+2/0) lies 1.05 eV above the valence-band top and 1.02 eV below the conduction-band bottom. It takes more than one electron at once (negative U), and there the charge +1 lies 0.54 eV higher. No negative state was found to be stable in the gap.", "Counting from the valence-band top, the study from r²SCAN+rVV10's energies, in the same gap, has (+2/0) at 0.82 eV.", "At a charge of +2, its 2 nearest Mg (at first 2.79 Å away) move about 0.7 Å outwards, and its 2 nearest Hg (at first 2.83 Å away) move about 0.7 Å outwards. At a charge of 0, one Hg atom nearby moves 1.6 Å towards the site, and then has 2 Mg at 3.07 to 3.12 Å and 3 Te at 3.23 to 3.40 Å.", "No run was made at a negative charge, since the search stops where PBEsol shows no level of the defect's own for more electrons, so such a state isn't ruled out.", "The study in r²SCAN has these doubts, which the hybrid hasn't tested. A separate search, for the crystal's doping limits, found this defect lower, with a formation energy at the valence-band top of 3.63 eV at a charge of −1 and 4.76 eV at −2, though perhaps on another site. So a stable charge or a level may be missing or wrong here."]}, "run_times": {"this_property": ["Our DFT code, r²SCAN single point, 2 runs (12 atoms): 13 s (3×3×3 k-mesh) and 30 s (96 k-points) on 4 vCPUs (AMD EPYC).", "Our DFT code, r²SCAN single point with band energies (12 atoms, 3×3×3 k-mesh, bands at 80 k-points): 18 s on 16 vCPUs (AMD EPYC).", "Our DFT code, r²SCAN single point with band energies, 4 runs (12 atoms): from 15 s (3×3×3 k-mesh, bands at 8 k-points) to 34 s (60 k-points, bands at 4 k-points) on 4 vCPUs (AMD EPYC), summing to 85 s.", "Our DFT code, HSE06 single point with band energies (12 atoms, 3×3×3 k-mesh, bands at 3 k-points): 2.5 min on 16 vCPUs (AMD EPYC).", "Our DFT code, r²SCAN DFPT Γ-point phonons, permittivity and Born charges with their ground state (12 atoms, 36 k-points, 6×6×6 k-mesh for the density and further k-points of its own for the field's response): 3.6 min on 16 vCPUs (AMD EPYC).", "pydefect, finite-size charge corrections, 15 runs: 2 to 4 s each on 4 vCPUs (AMD EPYC), summing to 35 s.", "Its runs, timed or not, include those on the perfect crystal, and the semilocal search for the defect's structures."]}}